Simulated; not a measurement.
{"formula": "CaCoP2O7", "space_group": "P-1", "property": "surface energy and band edges", "of": {"face": "(1 0 1)", "termination": "2 O, with Co at 0.22 Å beneath it as cut"}, "method": {"name": "r²SCAN+U (U = 2.3 eV on Co) on a slab", "program": "dft"}, "notes": ["The cut parts a slightly buckled plane of atoms, and a face that ends in the whole plane can have very different values.", "In the slab, the orbitals that have a U started from the crystal's own filling. The free atoms were slightly shaken. The outer ions' other fillings weren't searched, and one may lie lower.", "The slab is bare and stoichiometric. A learned potential (PET-OMat) chose its cut and starting positions, from which r²SCAN+U relaxed it.", "The remaining notes are on the crystal's structure and ground state.", "In our tests on oxides, the gap in r²SCAN with a U missed measured ones by 0.5 eV on average, and was about as often too wide as too narrow.", "r²SCAN+U can choose the wrong magnetic order, or give one to a crystal that really has none."], "caution": "Some of these results are doubtful; see the notes after them.", "values": {"surface_energy_J_per_m2": null, "ionisation_energy_eV": null, "electron_affinity_eV": null}, "structure": {"cell": {"a": 6.563, "b": 6.543, "c": 6.462, "alpha": 96.83, "beta": 87.56, "gamma": 114.02}, "sites": [["Ca", "2i", 0.1918, 0.2366, 0.3696], ["Co", "2i", 0.2249, 0.6, 0.8506], ["P", "2i", 0.2544, 0.7333, 0.3585], ["P", "2i", 0.3251, 0.1382, 0.8729], ["O", "2i", 0.1325, 0.5525, 0.1779], ["O", "2i", 0.1382, 0.882, 0.4385], ["O", "2i", 0.1509, 0.8992, 0.8788], ["O", "2i", 0.2565, 0.2929, 0.7642], ["O", "2i", 0.3028, 0.6132, 0.5267], ["O", "2i", 0.4329, 0.2487, 0.0856], ["O", "2i", 0.482, 0.8992, 0.2699]], "relaxed_in": "r²SCAN+U (U = 2.3 eV on Co)", "starting_structure": "a calculated one from the Materials Project", "slab": {"atoms": 132, "thickness_A": 13.1, "surface_cell": {"a": 9.96, "b": 12.2, "gamma": 108.4}}}, "ground_state": {"method": "r²SCAN+U", "program": "dft", "energy_above_hull_meV_per_atom": 5, "magnetic_order": "antiferromagnetic"}, "notes_on_the_results": {"notes": ["The slab, or the cell that it's set against, may not have kept the crystal's state of spins and orbitals. So its figures are unreliable, and none is given as a value.", "The cut breaks 6.9 Ca–O (2.56 to 2.60 Å) and 6.9 Co–O (2.14 to 2.15 Å) bonds per nm², besides 3.5 Ca–O (3.13 Å) contacts, for the two new faces together.", "The remaining notes are on the crystal's structure and ground state.", "The crystal's relaxation moved far from the starting structure.", "The crystal lies 5 meV per atom above another structure of this formula, one built by analogy with a form of CaCuP₂O₇, in space group P2_1/c."], "on_the_method": {"known_error": "None applies, since it gives no value."}}, "run_times": {"this_property": ["The learned potential PET-OMat, first guess at the structure, which DFT may not use (44 atoms): 31 s on 4 vCPUs (Intel Xeon).", "The learned potential PET-OMat, screening and relaxations of candidate slabs, 4 runs: from 3.1 min (at most 96 atoms, 1 face) to 15 min (at most 200 atoms, 10 faces) on 16 vCPUs, summing to 28 min.", "r²SCAN+U relaxation in a fixed cell, 7 runs (spin-polarised): from 1.9 min (44 atoms, 32 k-points, 7 steps) to 12 min (132 atoms, 4 k-points, cell with vacuum, 8 steps) on 16 vCPUs (AMD EPYC), summing to 39 min.", "r²SCAN+U single point, 8 runs (spin-polarised): from 20 s (44 atoms, 36 k-points) to 3.7 min (132 atoms, 8 k-points, cell with vacuum) on 16 vCPUs (AMD EPYC), summing to 13 min.", "r²SCAN+U single point with band energies, 3 runs (spin-polarised): from 13 s (44 atoms, 12 k-points, bands at 1 k-point) to 7.4 min (132 atoms, 8 k-points, bands at 17 k-points, cell with vacuum) on 16 vCPUs (AMD EPYC), summing to 8.1 min.", "HSE06 single point with band energies (44 atoms, 12 k-points, bands at 2 k-points, spin-polarised): 2.3 min on 16 vCPUs (AMD EPYC).", "HSE06 single point (88 atoms, 2 k-points, spin-polarised, cell with vacuum): 53 min on 32 vCPUs (AMD EPYC).", "Together these used 52 vCPU-hours.", "These runs were for 3 cuts of its faces together."]}}